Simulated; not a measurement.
{"formula": "LiSi2As3", "space_group": "Cc", "property": "orbital make-up of the electronic states", "method": {"name": "r²SCAN, with Löwdin's projections of the states", "program": "our DFT code", "known_error": "In our tests on 61 crystals, our DFT code and VASP agreed within 0.05 eV on a centre and 1 point on a share nine times in ten, but another choice of orbitals often changes a share by 10 to 60% of itself, and typically moves a centre by 0.1 eV, or by 0.3 for an early metal's d and 0.7 for a metal's p."}, "notes": ["Our DFT code projects the states on free atoms' orbitals, made orthogonal by Löwdin's method, and our own script averages over energy, so counts and shares are approximate.", "A shell's centre is the mean energy of the middle 80% of its filled states, over all its element's atoms, and its marks are the means around their 10% and 90% points. Its count includes its share of the bonds, so a formally empty shell has one too.", "Energies are from the valence-band top, and states are counted down to −17 eV. A shell may have gaps between its marks, so its centre is a mean and needn't be a level. Weight in a distant band can pull a mark far out, and the centre too.", "The shares of the highest filled and the lowest empty state are means over any states that are degenerate with them. Those within 0.3 eV can differ, since a flatter band nearby can outweigh that state.", "The rest of the states lies in shells that aren't named, such as most elements' outer s, or in no orbital, as between the atoms. Most metals' empty p shells aren't projected on, so their neighbours' counts and shares take in part of that weight."], "structure": {"cell": {"a": 6.758, "b": 11.993, "c": 6.653, "beta": 107.92}, "sites": [["Li", "4a", 0, 0.0748, 0], ["Si", "4a", 0.0032, 0.2572, 0.5114], ["Si", "4a", 0.4757, 0.0862, 0.5086], ["As", "4a", 0.113, 0.4244, 0.3856], ["As", "4a", 0.12, 0.1009, 0.3817], ["As", "4a", 0.1243, 0.2542, 0.8923]], "relaxed_in": "r²SCAN", "starting_structure": "a calculated one from the Alexandria database"}, "values": {"filled_shells": {"Si 3p": {"electrons_per_atom": 2.4, "centre_eV": null, "lower_mark_eV": null, "upper_mark_eV": -1.9}, "As 4s": {"electrons_per_atom": 1.6, "centre_eV": -10.86, "lower_mark_eV": -12.9, "upper_mark_eV": -4.6}, "As 4p": {"electrons_per_atom": 3.8, "centre_eV": -2.93, "lower_mark_eV": -6.8, "upper_mark_eV": -0.7}}, "shares_within_0.3_eV_of_the_valence_band_top_percent": {"As 4p": 88, "Si 3p": 5, "As 4s": 2, "the rest": 5}, "shares_within_0.3_eV_of_the_conduction_band_bottom_percent": {"Si 3p": 35, "As 4p": 27, "As 4s": 12, "the rest": 26}, "shares_of_the_highest_filled_state_percent": {"As 4p": 91, "Si 3p": 3, "As 4s": 1, "the rest": 5}, "shares_of_the_lowest_empty_state_percent": {"As 4p": 35, "Si 3p": 21, "As 4s": 11, "the rest": 32}}, "ground_state": {"method": "r²SCAN", "program": "our DFT code", "energy_above_hull_meV_per_atom": 32, "magnetic_order": "none"}, "notes_on_the_results": {"notes": ["Part of Si 3p lies far down, among the s bands, which pull its lower mark down to −11.5 eV, and can pull its centre too, which comes out at −4.95 eV, so neither is given as a value.", "The remaining notes are on the crystal's structure and ground state.", "At its size, the gap in r²SCAN is typically 20 to 40% too narrow, by our tests, and can be under half the real one."]}, "run_times": {"this_property": ["Our DFT code, r²SCAN single point with density of states (12 atoms, 5×5×5 k-mesh, 900-point k-mesh for the density of states): 63 s on 16 vCPUs (Intel Xeon)."]}}